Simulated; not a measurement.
{"formula": "Ca2IrPdN", "space_group": "P4/mmm", "property": "optical response and colour of a metal", "method": {"name": "r²SCAN", "program": "dft", "known_error": "In our tests on 21 metals, its reflectance near 633 nm missed the measured one by 4 percentage points in the median, but by 19 to 28 in copper, TiN and AuAl₂, and in an earlier test by 38 in VN."}, "notes": ["The spectrum is that of independent particles, without local fields or spin–orbit coupling. The free electrons' damping isn't calculated, but taken as 0.1 eV. The transitions between bands are smeared by 0.1 eV, and their lifetimes, which would smooth peaks and dips, are left out.", "A reflectance is a flat surface's at normal incidence, and the colour is that of its mirror reflection in daylight. They and ε are means over polarisations. The film is free-standing and has that mean ε, and the sunlight is AM1.5G. The sphere is far smaller than the wavelength, and a value for a range is a mean over photon energy.", "The lowest plasmon is taken as the first energy at which ε₁ rises through zero with an ε₂ under 2, or under 5 if that zero is sharp. The strongest peak of energy loss can lie far higher. Over 8 eV ε₁ often grazes zero, so the plasmon can be many eV wide, and another zero could have counted. Its energy hasn't been tested against measurement."], "structure": {"cell": {"a": 5, "c": 3.725}, "sites": [["Ca", "2e", 0, 0.5, 0.5], ["Ir", "1a", 0, 0, 0], ["Pd", "1c", 0.5, 0.5, 0], ["N", "1b", 0, 0, 0.5]], "relaxed_in": "r²SCAN", "starting_structure": "a calculated one from the Alexandria database"}, "values": {"unscreened_plasma_energy_of_free_electrons_eV": 4.58, "least_unscreened_plasma_energy_over_polarisations_eV": 2.6, "polarisation_of_plasmon_and_onset": "along c", "lowest_plasmon_eV": 11.64, "interband_onset_eV": null, "reflectance_percent": {"450 nm": 56, "550 nm": 57, "633 nm": 58, "650 nm": 59}, "permittivity_at_633_nm": {"ε1": -5.4, "ε2": 12}, "interband_ε2": {"0.5 eV": 52, "0.75 eV": 47, "1 eV": 33, "1.25 eV": 21, "1.5 eV": 15, "2 eV": 12, "3 eV": 5.3, "5 eV": 3.5}, "plasmonic_quality_−ε1/ε2_at_633_nm": 0.45, "colour_CIELAB": {"L*": 80, "a*": 0, "b*": 1, "C*": 1}, "sunlight_absorbed_by_an_opaque_piece_percent": 38, "daylight_through_a_10_nm_film_percent": 35, "width_of_hyperbolic_range_eV": 0.0, "absorption_of_a_small_sphere_in_water_um2_per_um3": {"400 to 700 nm": 27, "700 to 1350 nm": 6.0}, "mean_interband_ε2_from_800_to_2500_nm": 33}, "ground_state": {"method": "r²SCAN", "program": "dft", "energy_above_hull_meV_per_atom": 47, "magnetic_order": "none"}, "notes_on_the_results": {"notes": ["The free electrons' plasma energy is 4.58 eV (2.6 across c and 7.0 along c). The plasmon is given for light polarised along c, where the crystal conducts best. That polarisation's ε₁ first rises through zero at 4.76 eV, but with an ε₂ of 2.6 that is too damped to count as a plasmon. With such a loss a zero counts only if its width is under a fifth of its energy, and this one's width is 1.04 eV. The lowest zero that is sharp, or has little loss, is the plasmon at 11.64 eV.", "Up to 8 eV, the mean ε₂ of the transitions between bands has local peaks of 53 at 0.6 eV and 4.5 at 5.9 eV. For light polarised along c, the ε₂ of the transitions between bands is already over 1 at 0.3 eV, the lowest energy that is looked at, so no onset is given. A clear window, in which it stays under 1 just above the plasmon, is looked for only where the plasmon lies under 5 eV.", "At 633 nm, by axis, ε is −1.1 + 13i across c and −14 + 8.8i along c. Depending on the polarisation, it reflects 49% across c and 77% along c, a contrast of 28 points.", "Between 0.5 and 5 eV, a small sphere of it in water absorbs with its most prominent peak at 3.80 eV, where its cross-section for each volume is 74 μm² per μm³ and ε is −2.3 + 3.7i for the polarisation that absorbs most. The sphere's plasmon needs ε₁ near −3.5 and a small ε₂.", "From 3.97 eV to 4.76 eV, ε₁ is negative for one polarisation and positive for another, and that is the widest of several such stretches. But to count as hyperbolic it has to be larger in size than ε₂ in both, and no such range is 0.05 eV wide. Within that stretch it comes nearest at 4.51 eV, where ε is 0.97 + 3.3i across c and −0.92 + 3.1i along c."]}, "run_times": {"this_property": ["r²SCAN single point with independent-particle optics (5 atoms, 576 k-points, 288-point k-mesh for the optics, 80 bands, k·p interpolation between the k-points): 40 s on 4 vCPUs (AMD EPYC)."]}}